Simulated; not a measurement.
{"formula": "Y2Mn2Cu15", "space_group": "R-3m", "property": "plasma frequency and Fermi velocity", "method": {"name": "r²SCAN", "program": "The DFT code and BoltzTraP2 26.3.1", "known_error": "In our tests on 28 metals, its plasma frequencies missed the measured ones by 13% in the median and were mostly too high, most of all in the magnets Fe and FeSn, at 1.7 and 2.6 times the measured."}, "notes": ["BoltzTraP2 interpolated the bands from 4879 irreducible k-points. The sums over the Fermi surface are at 300 K, without spin–orbit coupling. The plasma frequency is Drude's, unscreened. All electrons are taken to have one mean free path λ, which isn't calculated. Correlations that make electrons heavier are left out.", "These are the figures of the magnetic order that is given, and can change much with that order.", "The remaining notes are on the crystal's structure and ground state.", "r²SCAN can give a metal moments that are too large, or that the real one lacks, and can choose the wrong order."], "values": {"plasma_frequency_eV": 3.61, "rms_fermi_velocity_1e5_m_per_s": 3.83, "resistivity_times_mean_free_path_1e-16_ohm_m2": 15.6, "lowest_plasma_frequency_eV": 3.25, "highest_plasma_frequency_eV": 3.77, "resistivity_times_mean_free_path_along_best_axis_1e-16_ohm_m2": 14.1, "resistivity_times_mean_free_path_along_worst_axis_1e-16_ohm_m2": 19.7}, "structure": {"cell": {"a": 8.482, "c": 12.52}, "sites": [["Y", "6c", 0, 0, 0.3465], ["Mn", "6c", 0, 0, 0.0972], ["Cu", "9d", 0.5, 0, 0.5], ["Cu", "18f", 0.2969, 0, 0], ["Cu", "18h", 0.1663, 0.8337, 0.4875]], "relaxed_in": "r²SCAN", "starting_structure": "a calculated one from the Alexandria database"}, "ground_state": {"method": "r²SCAN", "program": "dft", "energy_above_hull_meV_per_atom": 16, "magnetic_order": "antiferromagnetic"}, "notes_on_the_results": {"notes": ["The plasma frequency is 3.77 eV in the ab plane and 3.25 along c, with a root mean square of 3.61. On their own k-mesh, these sums have 0.46 states per eV and atom at the Fermi level.", "The resistivity times λ is 14.1 × 10⁻¹⁶ Ω m² in the ab plane and 19.7 along c, with a harmonic mean of 15.6."]}, "run_times": {"this_property": ["r²SCAN single point with band energies, 46 runs (19 atoms, 400 k-points, spin-polarised): from 49 s (bands at 144 k-points) to 5.3 min (bands at 224 k-points) on 16 vCPUs, summing to 1.8 h.", "BoltzTraP2, band interpolation and Boltzmann transport, 5 runs (19 atoms, 18 bands): from 5 s (100 irreducible k-points) to 23 s (1,794 irreducible k-points) on 4 vCPUs (AMD EPYC), summing to 48 s.", "BoltzTraP2, band interpolation and Boltzmann transport (19 atoms, 18 bands, 4,879 irreducible k-points): 1.7 min on 32 vCPUs (AMD EPYC).", "Together these used 30 vCPU-hours."]}}